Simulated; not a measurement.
{"material": "amorphous In₂O₃", "defect": "interstitial Cl", "method": "These results are calculated by density functional theory, in the hybrid HSE06 unless a key names another functional. The film is modelled by 6 periodic cells, with no surface, which were chosen from 8 for a low energy and a wide gap. First the learned potential PET-MAD-S 1.6 quenched them from the melt at about 60 K/ps, with springs to keep hot anions from pairing. r²SCAN then aged each by keeping whichever of over 100 local disturbances lowered it, and r²SCAN+rVV10 relaxed it to zero stress. Plain r²SCAN then relaxed its atoms once more. Each site is a random hollow of a cell. The film only relaxes about the defect, and isn't melted or annealed with it, so an impurity that was there during growth may be bonded otherwise. The search can move the defect by a bond or more, and to another place at each charge. Our plane-wave PAW DFT code relaxed each charge at fixed volume and spin, first in r²SCAN (500 eV) from distorted starts and from the neighbouring charges' structures, and then in HSE06 (450 eV) from the best of those, at the k-point (¼, ¼, ¼), with Γ too for the band edges. Spin–orbit coupling and zero-point motion are left out. Charged cells have Kumagai and Oba's correction, and vertical levels that of Gake et al., both in our own code, with the film's dielectric constants from perturbation theory in r²SCAN, at Γ in one to three of its cells.", "known_error": "In our tests, mostly on vacancies, H and main-group guests in oxides and nitrides, a site's thermodynamic level in HSE06 moved by 0.05 eV in VASP at the same structures (root mean square), by 0.2 in a cell four times as large, and by 0.2 with 60% more starts, which moved a mean of six sites by 0.1. Most hardly moved, and a few by 1 eV or more. Those starts moved HSE06's vertical levels by 0.4 eV, and formation energies in both HSE06 and r²SCAN by 0.2, apart from two sites in Si₃N₄. Where we compared them, HSE06's gaps of such cells lay from about 1.5 eV under measured ones (SiO₂ and AlN) to about 1 over (Nb₂O₅), so whether a level near an edge is in a real film's gap isn't settled.", "check_against_measurements": "In HSE06, eleven vertical levels in amorphous oxides were 0.9 eV from measured absorption, photoemission and detrapping energies (root mean square), which misses our bar of 0.6, though an absorption also has the attraction that these leave out. The error in a change was 1.2 eV, against 2.1 for predicting none. HSE06's thermodynamic levels in two silicate glasses failed against redox potentials in melts: under 80% of pairs were in order, and changes were worse than predicting none. A melt compensates each charge and these cells don't, and the errors follow the defect's charge, by about 1 eV for each unit.", "definitions": "A level is the Fermi level at which two relaxed charges are equal in energy, whatever barrier lies between them. A vertical level keeps the atoms of its first charge, and has no attraction between electron and hole. Each method's edges are its own highest filled and lowest empty levels of the same cell with nothing added. They can be tail states, and they and the film's own traps can lie on the miscoordinated atoms that a fast quench leaves. U is the level at which a charge gains an electron less that at which it loses one. It is given only at sites where every carrier is on or beside the defect, so its mean needn't be the difference of the mean levels. A carrier counts as spread if under about half of it lies in a sphere of 15 atoms' volume. So small a cell can't hold a shallow, hydrogen-like state. A state with no unpaired electron is spin-restricted. Each method has its own state of each charge, which is the lowest that it found, except that one with a spread carrier has to be 0.7 eV lower to count, and one with a carrier trapped elsewhere 0.5 eV. Charges that weren't tried can be lower, as the film itself can trap further carriers. A bond is any contact within 0.45 Å of the covalent radii's sum that no third atom bridges at over 80°. Formation energies have the Fermi level at the method's own valence edge, and exchange atoms with Cl₂ molecules. They leave out what the glass itself gained, where undoing the defect shows a gain. An atom's spin or share is that in its Voronoi cell.", "charges_tried": ["+1", "0", "−1"], "site": "5 of 6", "place_angstrom": [9.63, 4.45, 3.4], "the_host_cells_atoms_by_number_of_bonds_in_r2scan": {"In": {"4": 1, "5": 16, "6": 25}, "O": {"3": 18, "4": 45}}, "structure_before_relaxing_made_from_the_r2scan_host": {"lattice_angstrom": [[11.082, 0.088, -0.515], [0.084, 11.219, 0.023], [-0.516, 0.017, 11.372]], "positions_angstrom": {"In1": [3.21, 7.1, 1.6], "In2": [7.76, 7.06, 2.15], "In3": [7.23, 2.77, 7.62], "In4": [1.59, 1.68, 11.07], "In5": [4.67, 5.06, 7.81], "In6": [4.17, 2.0, 8.85], "In7": [0.44, 5.51, 0.31], "In8": [4.69, 6.57, 4.82], "In9": [-0.03, 9.4, 11.03], "In10": [6.62, 4.74, 10.38], "In11": [10.27, 2.87, 4.94], "In12": [2.03, 4.19, 6.14], "In13": [7.79, 0.8, 4.27], "In14": [5.88, 9.59, 2.87], "In15": [7.46, 8.31, 5.59], "In16": [10.37, 0.81, 7.76], "In17": [8.93, 3.39, 1.87], "In18": [9.41, 5.43, 7.63], "In19": [0.04, 0.72, 2.55], "In20": [10.26, 8.63, 7.57], "In21": [7.61, 4.67, 4.9], "In22": [3.17, 10.27, 1.17], "In23": [5.38, -0.2, 6.3], "In24": [1.41, 6.4, 8.99], "In25": [2.42, 9.97, 8.76], "In26": [5.77, 4.24, 2.2], "In27": [1.27, 4.18, 2.99], "In28": [5.88, 1.47, 0.74], "In29": [9.35, 2.78, 10.25], "In30": [10.54, 6.9, 4.77], "In31": [8.58, 10.85, 1.21], "In32": [5.67, 8.15, 8.27], "In33": [0.11, 8.11, 2.44], "In34": [7.49, 10.87, 8.99], "In35": [2.67, 9.39, 4.57], "In36": [10.71, 10.42, 4.84], "In37": [3.27, 1.39, 3.31], "In38": [5.89, 9.52, -0.27], "In39": [2.15, 0.8, 6.39], "In40": [2.9, 4.56, 11.06], "In41": [8.24, 7.45, 10.25], "In42": [4.92, 3.01, 5.35], "O43": [6.7, 10.21, 4.72], "O44": [1.82, 8.74, 1.4], "O45": [0.97, 8.45, 9.26], "O46": [10.6, 10.17, 0.95], "O47": [9.93, 4.34, 0.31], "O48": [9.5, 8.92, 5.66], "O49": [8.37, 2.82, 3.85], "O50": [9.68, 10.19, 8.94], "O51": [6.86, 9.66, 7.29], "O52": [3.96, 1.11, 5.29], "O53": [8.23, 4.2, 9.09], "O54": [4.55, 5.49, 1.16], "O55": [7.71, 6.32, 0.2], "O56": [0.66, 10.52, 7.33], "O57": [10.6, 7.63, -0.2], "O58": [1.55, 10.74, 10.7], "O59": [6.84, 0.37, 2.34], "O60": [4.86, 2.38, 2.39], "O61": [2.57, 0.8, 8.45], "O62": [7.72, 5.04, 2.74], "O63": [6.73, 0.17, 10.93], "O64": [2.75, 3.33, 4.2], "O65": [5.63, 3.45, 9.09], "O66": [1.21, 6.13, 2.27], "O67": [6.93, 8.95, 9.85], "O68": [3.42, 7.65, 3.67], "O69": [1.97, 0.9, 1.71], "O70": [6.42, 7.64, 3.71], "O71": [8.74, 7.32, 8.28], "O72": [9.57, 11.17, 3.2], "O73": [7.42, 9.04, 1.39], "O74": [0.33, 4.84, 4.98], "O75": [9.01, 3.77, 6.41], "O76": [10.92, 2.77, 2.84], "O77": [11.05, 2.01, 9.34], "O78": [1.33, 0.1, 4.44], "O79": [5.76, 7.34, 6.39], "O80": [4.69, 11.21, 0.14], "O81": [4.67, 8.66, 1.22], "O82": [0.08, 6.66, 7.31], "O83": [2.88, 4.98, 8.99], "O84": [5.43, 4.7, 4.19], "O85": [6.99, 3.3, 0.66], "O86": [9.53, 1.6, 0.71], "O87": [5.79, 12.0, 8.19], "O88": [5.74, 6.25, 9.14], "O89": [3.49, 2.55, 10.79], "O90": [9.59, 0.9, 5.74], "O91": [1.75, 3.68, 0.8], "O92": [9.65, 7.33, 2.91], "O93": [4.15, 9.03, 9.37], "O94": [0.89, 2.47, 6.62], "O95": [6.27, 4.3, 6.54], "O96": [0.7, 8.58, 4.52], "O97": [3.92, 10.51, 3.19], "O98": [3.43, 9.99, 6.46], "O99": [1.84, 6.4, 11.13], "O100": [6.57, 1.68, 5.75], "O101": [8.49, 1.46, 8.64], "O102": [3.35, 5.79, 6.27], "O103": [3.7, 3.16, 7.07], "O104": [-0.19, 5.17, 9.62], "O105": [8.58, 6.38, 5.56], "Cl106": [9.63, 4.45, 3.4]}}, "gap_in_hse06_ev": 2.21, "gap_in_r2scan_ev": 1.24, "levels": [{"charges": "+1/0", "above_valence_edge_in_hse06_ev": 2.21, "below_conduction_edge_in_hse06_ev": 0.0, "above_valence_edge_in_r2scan_ev": 1.39}, {"charges": "0/−1", "above_valence_edge_in_hse06_ev": 1.26, "below_conduction_edge_in_hse06_ev": 0.95, "above_valence_edge_in_r2scan_ev": 0.57}, {"charges": "+1/−1", "above_valence_edge_in_hse06_ev": 1.73, "below_conduction_edge_in_hse06_ev": 0.48, "above_valence_edge_in_r2scan_ev": 0.98}], "vertical_levels": [{"from_charge": "0", "to_charge": "−1", "above_valence_edge_in_hse06_ev": 2.76, "below_conduction_edge_in_hse06_ev": -0.55, "notes_on_hse06": ["Here it lies within the conduction band."]}, {"from_charge": "−1", "to_charge": "0", "above_valence_edge_in_hse06_ev": 0.08, "below_conduction_edge_in_hse06_ev": 2.13}], "u_by_charge_in_hse06_ev": {"0": -0.95}, "states_in_hse06": [{"charge": "+1", "unpaired_electrons": 0, "carriers": "on or beside the defect", "lowest_of_the_charges_tried_at_fermi_levels": "below 1.73 eV", "formation_energy_in_hse06_ev": 0.47, "formation_energy_in_r2scan_ev": 0.89, "correction_included_in_hse06_ev": 0.32, "bonds_of_the_added_Cl": "O at 1.66, In at 2.58, In at 2.62 Å", "new_bonds_between_anions": ["O74–Cl106 at 1.66 Å"], "other_minima": [{"uncorrected_energy_over_this_in_hse06_ev": 0.06, "unpaired_electrons": 0}], "unpaired_electrons_tried_in_either_method": [0, 2], "starts": {"HSE06": 2, "r²SCAN": 22}, "largest_force_ev_per_angstrom": 0.027, "relaxed_positions_of_atoms_that_moved_over_0.15_angstrom": {"In5": [4.83, 5.12, 7.77], "In6": [4.26, 1.88, 8.93], "In12": [2.03, 4.01, 7.01], "In15": [7.29, 8.31, 5.64], "In16": [10.52, 1.13, 7.62], "In20": [10.15, 8.77, 7.66], "In24": [1.28, 6.53, 8.99], "In27": [1.61, 3.88, 2.64], "In30": [10.25, 7.33, 4.88], "In37": [3.47, 1.31, 3.23], "In39": [2.35, 0.85, 6.38], "In40": [2.94, 4.57, 10.91], "In41": [8.3, 7.67, 10.25], "In42": [4.74, 3.14, 5.34], "O45": [0.88, 8.51, 9.37], "O48": [9.33, 9.07, 5.72], "O50": [9.4, 9.83, 9.32], "O52": [4.09, 1.07, 5.19], "O56": [0.41, 10.45, 7.51], "O60": [4.91, 2.4, 2.23], "O64": [2.84, 3.13, 4.07], "O66": [1.33, 5.98, 2.21], "O74": [0.39, 4.64, 5.86], "O76": [11.01, 2.89, 2.87], "O79": [5.58, 7.27, 6.44], "O82": [0.0, 6.92, 7.3], "O83": [2.71, 5.01, 8.74], "O88": [5.59, 6.29, 9.22], "O91": [1.79, 3.64, 0.59], "O94": [0.79, 2.25, 6.84], "O102": [3.55, 5.23, 6.11], "O103": [3.63, 2.74, 7.1], "Cl106": [11.98, 5.61, 4.05]}}, {"charge": "0", "unpaired_electrons": 1, "carriers": "on or beside the defect", "formation_energy_in_hse06_ev": 2.68, "formation_energy_in_r2scan_ev": 2.28, "bonds_of_the_added_Cl": "In at 2.56, In at 2.78, In at 2.78, In at 2.82 Å", "atoms_with_most_spin": [{"atom": "O92", "spin": 0.78, "from_the_added_atom_angstrom": 2.4, "bonds": "In at 2.15, In at 2.16 Å"}, {"atom": "Cl106", "spin": 0.18}], "other_minima": [{"uncorrected_energy_over_this_in_hse06_ev": 0.65, "unpaired_electrons": 1, "carriers": "some spread over the cell"}], "unpaired_electrons_tried_in_either_method": [1], "starts": {"HSE06": 2, "r²SCAN": 20}, "largest_force_ev_per_angstrom": 0.024, "relaxed_positions_of_atoms_that_moved_over_0.15_angstrom": {"In2": [7.53, 7.09, 2.03], "In7": [0.47, 5.38, 0.41], "In12": [1.99, 4.2, 6.72], "In16": [10.54, 1.19, 7.56], "In20": [10.18, 8.7, 7.67], "In24": [1.29, 6.46, 9.1], "In27": [1.4, 4.27, 3.31], "In30": [10.56, 6.94, 4.95], "In41": [8.39, 7.7, 10.26], "O50": [9.42, 9.75, 9.36], "O55": [7.82, 6.41, 0.09], "O56": [0.45, 10.49, 7.49], "O57": [10.68, 7.54, -0.05], "O62": [7.48, 5.09, 2.66], "O64": [2.83, 3.17, 4.27], "O66": [1.48, 6.04, 2.29], "O74": [0.53, 4.79, 5.35], "O82": [0.03, 6.74, 7.43], "O83": [2.62, 4.91, 8.78], "O88": [5.56, 6.25, 9.19], "O92": [9.29, 8.01, 2.88], "O94": [0.82, 2.34, 6.78], "O101": [8.6, 1.35, 8.53], "O102": [3.45, 5.66, 6.27], "Cl106": [10.05, 5.79, 2.72]}}, {"charge": "−1", "unpaired_electrons": 0, "lowest_of_the_charges_tried_at_fermi_levels": "above 1.73 eV", "formation_energy_in_hse06_ev": 3.94, "formation_energy_in_r2scan_ev": 2.85, "correction_included_in_hse06_ev": -0.06, "bonds_of_the_added_Cl": "In at 2.53, In at 2.59, In at 2.70 Å", "unpaired_electrons_tried_in_either_method": [0], "starts": {"HSE06": 1, "r²SCAN": 12}, "largest_force_ev_per_angstrom": 0.028, "relaxed_positions_of_atoms_that_moved_over_0.15_angstrom": {"In7": [0.41, 5.38, 0.4], "In12": [2.0, 4.21, 6.72], "In16": [10.54, 1.17, 7.53], "In20": [10.15, 8.69, 7.67], "In24": [1.24, 6.46, 9.07], "In27": [1.37, 4.28, 3.34], "In29": [9.29, 2.64, 10.19], "In41": [8.35, 7.68, 10.27], "O47": [9.78, 4.24, 0.11], "O50": [9.42, 9.77, 9.34], "O53": [8.16, 4.06, 8.99], "O55": [7.82, 6.42, 0.15], "O56": [0.53, 10.52, 7.44], "O57": [10.65, 7.54, -0.04], "O62": [7.45, 5.11, 2.68], "O64": [2.85, 3.22, 4.26], "O66": [1.44, 6.07, 2.3], "O74": [0.54, 4.8, 5.38], "O76": [11.13, 2.71, 2.95], "O82": [-0.03, 6.76, 7.37], "O83": [2.6, 4.93, 8.78], "O87": [5.9, 12.1, 8.16], "O88": [5.6, 6.26, 9.2], "O92": [9.44, 7.98, 3.09], "O94": [0.83, 2.33, 6.79], "O101": [8.6, 1.35, 8.51], "O102": [3.47, 5.68, 6.28], "O104": [-0.32, 5.23, 9.67], "Cl106": [10.08, 5.41, 2.69]}}]}